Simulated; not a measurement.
{"formula": "SrFe12O19", "space_group": "P6_3/mmc", "property": "relaxed structure and ground state", "method": {"name": "r²SCAN0", "program": "dft", "in_general": "The crystal is relaxed with density functional theory in a plane-wave PAW code, using r²SCAN0, a hybrid of r²SCAN with a quarter of exact exchange, with spin. DFT starts from a learned potential's guess (PET-MAD or PET-OMat) where that lies near the starting structure, and from the starting structure too where the guess goes far. A few collinear magnetic orders are tried wherever a moment survives, and the relaxation keeps the starting symmetry unless such an order lowers it. All this is at 0 K, for perfectly ordered crystals, without zero-point energy, spin–orbit coupling, a Hubbard U or long-range dispersion forces. Here r²SCAN relaxes each crystal first and searches its magnetic orders. r²SCAN0 then relaxes it again on a coarser k-mesh, and its energy is corrected to the usual mesh by the change that r²SCAN shows between the two. In HSE06, where we tested it, that leaves an error of about 2 meV per atom in an insulator, and up to 20 in a metal. Where both functionals give a crystal no moments and a gap of over 0.15 eV, and r²SCAN shows that the coarser mesh displaces its structure, that is corrected in the same way."}, "structure": {"cell": {"a": 5.861, "c": 22.896}, "sites": [["Sr", "2c", "1/3", "2/3", 0.25], ["Fe", "2a", 0, 0, 0], ["Fe", "2b", 0, 0, 0.25], ["Fe", "4f", "1/3", "2/3", 0.5274], ["Fe", "4f", "1/3", "2/3", 0.691], ["Fe", "12k", 0.1688, 0.3376, 0.1092], ["O", "4e", 0, 0, 0.1517], ["O", "4f", "1/3", "2/3", 0.0551], ["O", "6h", 0.8182, 0.6364, 0.25], ["O", "12k", 0.1566, 0.3132, 0.5525], ["O", "12k", 0.4958, 0.9916, 0.1509]], "relaxed_in": "r²SCAN0", "starting_structure": "a measured one from the Crystallography Open Database", "before_relaxation": {"space_group": "P6_3/mmc", "cell": {"a": 5.886, "c": 23.054}, "sites": [["Sr", "2c", "1/3", "2/3", 0.25], ["Fe", "2a", 0, 0, 0], ["Fe", "2b", 0, 0, 0.25], ["Fe", "4f", "1/3", "2/3", 0.5258], ["Fe", "4f", "1/3", "2/3", 0.6902], ["Fe", "12k", 0.1674, 0.3348, 0.1091], ["O", "4e", 0, 0, 0.1527], ["O", "4f", "1/3", "2/3", 0.0602], ["O", "6h", 0.8185, 0.637, 0.25], ["O", "12k", 0.1596, 0.3192, 0.5553], ["O", "12k", 0.4871, 0.9742, 0.1533]]}}, "values": {"volume_Å3_per_atom": 10.64, "density_g_per_cm3": 5.18, "formation_energy_eV_per_atom": -2.138, "band_gap_eV": 4.1, "least_direct_gap_eV": 4.48, "magnetic_order": "ferrimagnetic", "net_spin_moment_μB_per_formula_unit": 20.0, "largest_atomic_spin_moment_μB": 4.08}, "measured": ["Measured at 293 K: a = 5.886 Å and c = 23.054 Å (Lepoittevin, Journal of Solid State Chemistry, 2016; COD 1561394). The relaxed volume is 1.5% smaller. In the measured cell, the relaxed fractional coordinates put every atom within 0.12 Å of its measured place. One Fe atom's 6 nearest O in the measured crystal lie at a mean of 2.07 Å, and in the relaxed one the same atoms lie at a mean of 1.99 Å. Either the calculation or the measurement may be at fault, since published coordinates are often much less sure than the cell."], "notes_on_the_results": {"notes": ["Relaxed SrFe₁₂O₁₉: space group P6_3/mmc, 64 atoms in the primitive cell, 10.64 Å³ per atom, 5.18 g/cm³", "Neighbours: Sr has 12 O (6 at 2.81 and 6 at 2.93 Å) [SrO₁₂ anticuboctahedron]. Fe1, Fe4 and Fe5 have 6 O at 1.91 to 2.10 Å [FeO₆ octahedron, angles 81 to 100°]. Fe2 has 5 O (3 at 1.85 and 2 at 2.25 Å) [FeO₅ trigonal bipyramid]. Fe3 has 4 O (3 at 1.88 and 1 at 1.89 Å) [FeO₄ tetrahedron]. O1 has 4 Fe (3 at 1.97 and 1 at 2.25 Å). O2 and O4 have 4 Fe at 1.88 to 2.10 Å. O3 has 3 Fe (1 at 1.85 and 2 at 2.05 Å) and 2 Sr at 2.93 Å. O5 has 3 Fe (2 at 1.91 and 1 at 1.96 Å) and 1 Sr at 2.81 Å. The shortest Fe–Fe distance is 2.70 Å and Sr–Fe 3.38 Å.", "Formation energy: −2.138 eV per atom, from fcc Sr (space group Fm-3m, ferromagnetic in the lowest state that our search found in r²SCAN0, unlike the real metal), ferromagnetic bcc Fe (space group Im-3m) and O₂ molecules.", "Magnetism: undecided, since a doubled cell would be over our limit of 80 atoms, and so no order that alternates from cell to cell was tried. The results here are for the lowest order that was found without doubling the cell, which is ferrimagnetic, with a net moment of 20.00 μB per formula unit (μ₀M = 0.684 T). That doubt is from r²SCAN's search. Spins are parallel out to 3.03 Å, and opposed in all of the Fe1–Fe3 pairs at 3.44 Å and in all of the Fe4–Fe5 pairs at 3.48 Å. The moments within atomic spheres, whose radii are about 0.4 of each atom's shortest bond and so grow with it, are Fe1 4.08, Fe2 3.85, Fe3 −3.89, Fe4 −4.04, Fe5 4.00, O1 0.38, O2 0.08, O4 0.08, O5 0.18 μB. r²SCAN searched the magnetic orders from 85 collinear starts, and its best with opposed spins was then relaxed in r²SCAN0, as were parallel spins. In r²SCAN0 it lies 178 meV per Fe below them. In r²SCAN itself, the best order with opposed spins lies 352 meV per Fe below parallel spins.", "r²SCAN had relaxed the crystal to 10.67 Å³ per atom.", "Band gap (r²SCAN0): 4.10 eV, from the top of the valence bands at Γ in the majority spin to the bottom of the conduction bands at Γ in the other. The least direct gap within one spin is 4.48 eV, at a point near k = (0.15, 0, 0). On this structure r²SCAN's gap is 0.90 eV, and its least direct gap within one spin is 1.36 eV. Here k is in the reciprocal axes of the conventional cell."]}, "run_times": {"this_calculation": ["The learned potential PET-OMat, first guess at the structure, which DFT may not use (64 atoms): 16 s on 4 vCPUs (Intel Xeon).", "r²SCAN single point, 91 runs (64 atoms): from 13 s (50 k-points, light settings) to 4.8 min (50 k-points, spin-polarised, light settings) on 16 vCPUs, summing to 93 min.", "r²SCAN single point, 2 runs (64 atoms, 9 k-points, spin-polarised): 35 to 37 s each on 4 vCPUs (AMD EPYC).", "r²SCAN relaxation, 3 runs (64 atoms, 50 k-points, spin-polarised): from 88 s (5 steps) to 1.8 min (8 steps) on 16 vCPUs, summing to 5.0 min.", "r²SCAN0 single point, 3 runs (64 atoms, 9 k-points, spin-polarised): 49 s to 2.1 min each on 32 vCPUs (AMD EPYC), summing to 3.9 min.", "PBEsol+U single point, 2 runs (64 atoms, 9 k-points, spin-polarised): 25 to 27 s each on 4 vCPUs (AMD EPYC).", "r²SCAN0 single point, 2 runs (64 atoms, 9 k-points, spin-polarised): 5.4 to 6.0 min each on 32 vCPUs (AMD EPYC).", "r²SCAN0 relaxation, 2 runs (64 atoms, 9 k-points, spin-polarised): 6.9 min (5 steps) and 18 min (6 steps) on 32 vCPUs (Intel Xeon).", "r²SCAN single point with band energies, 2 runs (64 atoms, 98 k-points, spin-polarised): 77 s (bands at 13 k-points) and 2.1 min (bands at 45 k-points) on 16 vCPUs (Intel Xeon).", "r²SCAN0 single point with band energies (64 atoms, 9 k-points, bands at 1 k-point, spin-polarised): 1.8 min on 32 vCPUs (AMD EPYC).", "Together these used 49 vCPU-hours."]}}